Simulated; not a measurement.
{"formula": "BeCl2", "space_group": "Ibam", "property": "point defect", "of": {"defect": "S on Cl's site"}, "method": {"name": "r²SCAN+rVV10 supercell at one k-point, searched from several starting structures in PBEsol, corrected for its size, and set against HSE06's band edges", "program": "VASP 6.6.1, with our DFT code for the band edges and the permittivity, and pydefect 0.10.1 for the correction", "known_error": "Twenty-four acceptors' levels were 0.26 eV from measured ones on average, and mostly too deep; formation energies were 0.5 eV off for Schottky and Frenkel pairs, nearly all in halides, and a like calculation of neutral oxygen vacancies was 0.8 eV off."}, "notes": ["Charges from +1 to −1 were calculated, in a supercell of 48 atoms whose images lie 10.4 Å apart. There, at one mean-value k-point, away from Γ, VASP relaxed ten defect structures with PBEsol, and then, with r²SCAN+rVV10, the best at each charge that the defect held. A relaxation stops, often at its first step in the second functional, once it is predicted to gain under 4 meV more in the first or 8 meV in the second, and that gain is counted. One that runs out of steps may have up to 50 meV left. The size correction (after Kumagai and Oba) uses a static permittivity of 3.0 to 4.8 by axis.", "The remaining notes are on the crystal's structure and ground state.", "A real form can lie above another if it is made at high pressure or temperature. DFT can also misrank two forms, as r²SCAN puts rutile above anatase, and hcp Co above bcc.", "The gap of a halide in r²SCAN+rVV10 is typically 25 to 35% too narrow, by our tests."], "caution": "Some of these results are doubtful; see the notes after them.", "structure": {"cell": {"a": 5.155, "b": 9.693, "c": 5.204}, "sites": [["Be", "4a", 0, 0, 0.25], ["Cl", "8j", 0.2129, 0.1135, 0]], "relaxed_in": "r²SCAN+rVV10", "starting_structure": "a measured one from the Crystallography Open Database"}, "values": {"host_band_gap_eV": 7.85, "stable_charges": [1, 0, -1], "transition_levels": [{"charges": "+1/0", "above_valence_band_eV": 1.37, "below_conduction_band_eV": 6.48}, {"charges": "0/-1", "above_valence_band_eV": 3.56, "below_conduction_band_eV": 4.29}], "formation_energy_with_fermi_level_at_valence_band_top_eV": {"+1": 0.12, "0": 1.49, "-1": 5.05}, "formation_energy_with_fermi_level_in_mid_gap_eV": 1.13, "growth_for_these_energies": {"favours_the_defect": "most", "chemical_potentials_from_elements_at_0_K_eV": {"S": 0.0, "Cl": -1.3}, "in_equilibrium_with": ["elemental S", "solid BeS from the Materials Project"]}, "unpaired_electrons": {"+1": 0, "0": 1, "-1": 0}, "capture_of_a_carrier": {"charge_before": 0, "captures": "electron", "zero_phonon_line_eV": 4.29, "relaxation_energy_eV": 0.66, "mean_phonon_energy_meV": 69, "huang_rhys_factor": 9.6, "classical_barrier_to_nonradiative_capture_eV": 4.98, "emission_peak_if_radiative_eV": 3.63, "emission_width_at_300_K_eV": 0.54}}, "ground_state": {"method": "r²SCAN+rVV10", "program": "our DFT code", "energy_above_hull_meV_per_atom": 16, "magnetic_order": "none"}, "notes_on_the_results": {"notes": ["Aligned by the mean electrostatic potential, HSE06's valence-band top lies 0.63 eV below r²SCAN+rVV10's, and its conduction-band bottom 0.21 eV above r²SCAN+rVV10's, whose gap is 7.01 eV with the supercell's settings. Unless it is said below, a deep level stays put while those edges move, so its depth changes by that edge's shift.", "At a charge of −1, it has 2 Be at 1.96 Å, where Cl had 2 Be at 2.03 Å. At a charge of 0, with one unpaired electron and 82% of the atoms' spin on one S, it has 2 Be at 2.08 Å, where Cl had 2 Be at 2.03 Å. At a charge of +1, it has 1 Cl at 2.10 Å and 2 Be at 2.19 Å, where Cl had 2 Be at 2.03 Å, and lies 0.6 Å off the site, and one Cl atom has moved 1.0 Å towards the defect's site.", "At a charge of 0 the defect can capture an electron from the conduction-band bottom, which frees 4.29 eV. The atoms then move, by 3.0 amu^½ Å in mass-weighted distance, and give 0.66 eV to phonons, so the emission peaks at 3.63 eV. Of that relaxation, 0.20 eV is the correction for the cell's size, mostly for the ions' polarisation beyond it. The motion and its forces are only those within the cell. By the forces that set off that motion, the phonons' mean energy is 69 meV, and so the Huang–Rhys factor is 9.6. That makes the band 0.50 eV wide at half its height in the cold, and 0.54 eV at 300 K. The two states' parabolas cross 5.0 eV up, which is the classical barrier to capture without light. Any error in HSE06's gap passes into these energies. Stiff modes rule the phonons' mean energy, so the Huang–Rhys factor is a lower bound. The electron is taken from its band's edge, though by this method it first traps itself in this crystal, by 0.83 eV, which would lower the zero-phonon line by as much. In our tests in GaN, this method's emission peaks were 0.15 to 0.9 eV too low.", "Cl₂ is taken as no richer than at 1000 K and 1 bar, and all else is at 0 K. With the Fermi level less than 2.80 eV below the conduction-band bottom its energy is below zero, so it would form until it had pushed the Fermi level back.", "Only the nearest neighbours are listed, so longer bonds may be left out. HSE06 often makes so wide a gap too narrow, by a few tenths of an eV or, in the widest, by over 2 eV, so levels may lie further from one edge or both than is given, and one just inside the true gap may be missed. The edges' error also passes into the formation energies of charged states, and of those with a shallow or localised carrier.", "The remaining notes are on the crystal's structure and ground state.", "The crystal lies 16 meV per atom above another structure of this formula, a measured one (COD 1526854) in space group I4_1/acd."]}, "run_times": {"this_property": ["Our DFT code, r²SCAN single point, 2 runs (6 atoms): 5 s (75 k-points) and 6 s (300 k-points) on 4 vCPUs (AMD EPYC).", "Our DFT code, r²SCAN single point with band energies, 2 runs (6 atoms, 75 k-points): 5 s (bands at 11 k-points) and 6 s (bands at 96 k-points) on 4 vCPUs (AMD EPYC).", "Our DFT code, HSE06 single point with band energies (6 atoms, 48 k-points, bands at 2 k-points): 14 s on 16 vCPUs (Intel Xeon).", "Our DFT code, r²SCAN single point with band energies (6 atoms, 128 k-points, bands at 4 k-points): 6 s on 4 vCPUs (Intel Xeon).", "Our DFT code, r²SCAN DFPT Γ-point phonons, permittivity and Born charges with their ground state (6 atoms, 75 k-points, further k-points of its own for the field's response): 11 s on 4 vCPUs (AMD EPYC).", "pydefect, finite-size charge corrections, 11 runs: 2 to 3 s each on 4 vCPUs (Intel Xeon), summing to 23 s.", "Its runs, timed or not, include those on the perfect crystal, and any on an element, but not those behind its hull of competing phases."]}}